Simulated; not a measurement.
{"material": "amorphous As₂₆Ge₂₁Te₄₃Se₁₀", "nominal_atomic_percent": {"As": 26.0, "Ge": 21.0, "Se": 10.0, "Te": 43.0}, "how_its_cells_were_made": "A learned potential (a NEP) cooled 6 melts of about 100 atoms (starting temperature 1200 K) at 0.7 K/ps, under 0.3 GPa, and another, PET-MAD, annealed them. VASP, in r²SCAN+rVV10 without spin, then relaxed each glass's atoms and volume at 0 K. The melts were cooled under a load, which was chosen to bring six trial glasses near their measured densities. So fast a quench leaves more disorder than a real glass has, and the composition may really crystallise or unmix.", "cell": "Number 1 of 6. One cell's values scatter about the glass's.", "atoms_in_the_cell": {"As": 26, "Ge": 21, "Se": 10, "Te": 43}, "structure": {"method": "A learned potential's quench, last relaxed in r²SCAN+rVV10 by our DFT code.", "cubic_cell_side_angstrom": 14.663, "positions_angstrom": {"As": [[8.03, 7.98, 1.24], [2.95, 4.6, 10.12], [6.45, 0.41, 8.85], [5.27, 2.48, 11.67], [9.47, 1.03, 3.57], [4.52, 9.61, 0.26], [5.8, 8.43, 6.38], [1.72, 5.37, 4.41], [1.12, 7.74, 6.99], [2.76, 12.9, 3.3], [2.68, 1.87, 8.43], [2.43, 10.72, 14.11], [7.0, 11.58, 9.57], [5.26, 12.88, 8.36], [1.02, 1.66, 14.21], [2.23, 5.52, 6.84], [0.93, 3.13, 9.75], [4.93, 8.98, 4.0], [11.19, 0.9, 10.99], [1.41, 7.81, 4.49], [5.67, 1.1, 2.91], [12.35, 6.31, 5.04], [4.16, 1.57, 1.0], [13.89, 2.81, 12.91], [8.53, 9.02, 5.17], [10.67, 9.36, 4.05]], "Ge": [[3.54, 8.49, 9.54], [14.04, 4.61, 4.53], [9.82, 5.85, 10.3], [5.54, 10.32, 11.1], [8.14, 5.27, 7.39], [13.76, 11.41, 4.0], [9.88, 13.78, 9.95], [8.47, 3.66, 1.74], [0.86, 14.44, 3.08], [0.83, 3.14, 1.5], [7.21, 9.37, 3.1], [10.27, 11.55, 3.0], [10.81, 8.63, 12.82], [0.21, 4.43, 7.73], [11.42, 5.75, 1.58], [12.52, 11.04, 10.35], [5.97, 6.66, 0.81], [10.75, 2.52, 9.11], [12.12, 2.76, 14.64], [7.85, 2.24, 5.15], [14.51, 13.73, 9.19]], "Se": [[13.91, 2.92, 6.21], [10.51, 4.49, 14.36], [3.54, 9.02, 7.14], [4.49, 7.5, 13.81], [14.3, 11.34, 8.78], [5.75, 8.06, 10.23], [10.49, 11.59, 9.22], [9.42, 3.92, 5.85], [6.41, 3.37, 3.54], [12.37, 11.7, 1.91]], "Te": [[10.4, 13.51, 4.88], [6.55, 4.29, 14.62], [6.38, 10.81, 13.51], [13.7, 8.01, 3.53], [10.97, 0.4, 0.04], [2.97, 10.7, 10.79], [7.67, 13.44, 11.35], [12.56, 0.43, 8.18], [12.08, 4.61, 10.56], [0.58, 8.93, 14.22], [8.97, 6.2, 2.92], [13.24, 6.59, 7.52], [11.93, 8.11, 0.46], [14.3, 5.38, 13.39], [7.75, 11.76, 2.22], [3.43, 4.08, 12.66], [13.61, 14.08, 4.85], [9.26, 1.42, 12.74], [0.48, 13.89, 11.65], [3.63, 13.63, 0.96], [1.68, 6.86, 10.46], [2.15, 2.06, 3.49], [12.43, 8.46, 10.75], [8.53, 11.4, 6.35], [9.55, 7.32, 8.13], [5.71, 5.8, 6.63], [7.82, 0.55, 1.52], [1.45, 5.59, 0.91], [1.75, 14.32, 7.43], [5.95, 12.31, 5.88], [14.29, 14.41, 0.73], [1.53, 10.81, 1.99], [5.75, 1.89, 6.72], [11.92, 10.58, 5.98], [8.76, 7.13, 12.29], [5.55, 0.62, 13.54], [8.07, 3.94, 9.69], [12.64, 12.38, 12.55], [10.1, 11.06, 13.17], [8.83, 0.12, 7.75], [13.01, 3.1, 2.53], [3.57, 0.71, 10.65], [4.56, 6.61, 3.02]]}}, "density": {"method": "The volume that VASP's r²SCAN+rVV10 gave after the learned potential's quench.", "known_error": "It was about 4% under the measured density in 32 chalcogenide glasses and films.", "g_per_cm3": 5.13}, "thermal_conductivity": {"method": "Calculated by the harmonic theory of Allen and Feldman, in r²SCAN+rVV10 without spin, by our plane-wave PAW DFT code. That relaxed the cell's atoms again at its volume, to 0.003 eV/Å, and found its force constants by perturbation theory, at 300 eV and Γ. They were interpolated to 4×4×4 wavevectors. The long-ranged forces of the Born charges are left out in this cell, where the filled and empty levels at that k-point, which may be a defect's, lie within 0.5 eV, and the levels there are smeared by 0.05 eV. A mode's diffusivity sums its couplings to the others by the heat flux, and we gave that sum's delta function a Gaussian's standard deviation of 0.33 meV, which is four spacings of the lower half of the modes. The modes have Bose–Einstein statistics, and the structure is frozen at every temperature. Anharmonicity, the long free paths of sound waves, any electrons' heat and a film's interfaces are left out.", "known_error": "It usually reads low, and it failed its check on changes. For about 35 chalcogenide glasses and films at room temperature, it gave a median of about 0.75 of the measured value, and 0.6 to 1.15 for eight in ten. Most bulk selenides read about 0.7, as did Ge₂Sb₂Te₅, the best-measured film, while one laboratory's films and two Te-rich glasses mostly read high. It followed the changes among bulk Ge–Ga–Se glasses, but among like tellurides it did worse than assuming none. Other temperatures are unchecked, and many such glasses soften or crystallise below 600 K.", "at_300_k_w_per_m_k": 0.13, "along_x_y_and_z_at_300_k_w_per_m_k": [0.128, 0.139, 0.122], "by_temperature_w_per_m_k": {"100 K": 0.121, "150 K": 0.126, "200 K": 0.128, "250 K": 0.129, "300 K": 0.13, "400 K": 0.13, "500 K": 0.13, "600 K": 0.131}}, "run_times": ["r²SCAN+rVV10 relaxation, perturbation theory and Allen–Feldman sums in our DFT code (100 atoms): 921 s on 16 vCPUs (AMD EPYC)."]}